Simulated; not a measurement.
{"formula": "RbSbF5", "space_group": "P1", "property": "Mössbauer parameters", "of": {"nucleus": "121Sb"}, "method": {"name": "r²SCAN", "program": "dft", "known_error": "In our tests its isomer shifts missed 16 measured ones by 0.5 mm/s on average, and its quadrupole couplings missed 83 measured ones of various elements, three of them Sb's, by 10% in the median."}, "notes": ["The parameters are for atoms at rest. Velocities are for the γ ray of 37.13 keV. The coupling is eQVzz, for the ground level's tabulated quadrupole moment Q of −543 mb (Stone, IAEA, INDC(NDS)-0833, 2021). A site's number counts its element's sites in the structure's order.", "The isomer shift is against InSb, from the density at the nucleus by a straight line that is fitted to the measured shifts of 16 sites. In our tests that line put InSb itself at +0.47 mm/s, and not at zero. How well it ranks similar crystals hasn't been tested.", "Spin–orbit coupling is left out, which can move the gradients at and beside Sb. In our tests it moved some heavy elements' by next to nothing, and Bi's in Bi₂Se₃ by over half.", "The remaining notes are on the crystal's structure and ground state.", "The gap of a halide in r²SCAN is typically 25 to 35% too narrow, by our tests."], "caution": "The crystal's structure or ground state is in some doubt; see the notes after the results.", "structure": {"cell": {"a": 5.039, "b": 5.391, "c": 10.224, "alpha": 113.08, "beta": 96.23, "gamma": 84.61}, "sites": [["Rb", "1a", 0, 0, 0], ["Rb", "1a", 0.0708, 0.4983, 0.4701], ["Sb", "1a", 0.5011, 0.6737, 0.212], ["Sb", "1a", 0.535, 0.2656, 0.7455], ["F", "1a", 0.1697, 0.496, 0.1864], ["F", "1a", 0.2324, 1.0932, 0.6328], ["F", "1a", 0.3371, 0.6036, 0.793], ["F", "1a", 0.2301, 0.9952, 0.2734], ["F", "1a", 0.4156, 0.2292, 0.9076], ["F", "1a", 0.6546, 0.3167, 0.5895], ["F", "1a", 0.5565, 0.7505, 0.4136], ["F", "1a", 0.7387, -0.0644, 0.7093], ["F", "1a", 0.6604, 1.307, 0.2037], ["F", "1a", 0.8282, 0.4478, 0.8679]], "relaxed_in": "r²SCAN", "starting_structure": "a calculated one from the Alexandria database"}, "values": {"sites": {"Sb1": {"isomer_shift_mm_per_s": -3.56, "quadrupole_coupling_mm_per_s": 14.94, "Vzz_1e21_V_per_m2": -34.1, "asymmetry": 0.39, "Vzz_axis": "at 46° to its shortest bond (to F)"}, "Sb2": {"isomer_shift_mm_per_s": 9.96, "quadrupole_coupling_mm_per_s": 0.71, "Vzz_1e21_V_per_m2": -1.62, "asymmetry": 0.75, "Vzz_axis": "at 50° to its shortest bond (to F)"}}, "mean_isomer_shift_mm_per_s": 3.2}, "ground_state": {"method": "r²SCAN", "program": "dft", "energy_above_hull_meV_per_atom": 29, "magnetic_order": "none"}, "notes_on_the_results": {"notes": ["By Löwdin's projections, Sb1's valence shell holds 1.68 s and 1.60 p electrons, of which the p orbital along the axis of Vzz holds 0.75 electrons, and the two across it 0.42 each on average; Sb2's valence shell holds 0.87 s and 1.47 p electrons, of which the p orbital along the axis of Vzz holds 0.50 electrons, and the two across it 0.49 each on average. These counts move charge from anions to cations, so they compare only between sites with like neighbours, and to about 0.03 electron. In our tests such counts followed large changes of a gradient, but not always those of about 10%. In a few test crystals an s electron was worth about −19 mm/s of shift, and a p electron +1.", "The remaining notes are on the crystal's structure and ground state.", "The crystal's relaxation moved far from the starting structure."]}, "run_times": {"this_property": ["r²SCAN single point with electric field gradients (14 atoms, 168 k-points): 14 s on 16 vCPUs (Intel Xeon).", "r²SCAN single point (14 atoms, 168 k-points): 27 s on 16 vCPUs (Intel Xeon).", "Together these used 11 vCPU-minutes."]}}